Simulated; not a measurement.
{"film": "Al3Sc", "face": "Al₃Sc(111)", "precursor": "Sc(MeCp)3", "co_reactants": ["Al(N(CH3)2)3", "H2"], "abbreviations": {"MeCpH": "1-methylcyclopentadiene, C6H8", "MeCp": "methylcyclopentadienyl, C6H7"}, "about": "A calculated cycle of thermal atomic layer deposition (ALD), in growth on one face of the film itself, so it says nothing of nucleation on another material. Its values are calculated, and use a measurement only where they say so. The precursor and the process may never have been tried, and volatility wasn't calculated. * marks an adsorbed species, (g) a gas and (s) a solid. Formulas show which atoms are joined, and no multiple bonds.", "caveat": "In rev-vdW-DF2's tests of this slab with Cl, CO and an adatom, a finer k-mesh than the energies' moved an energy of adsorption by up to 0.03 eV (2.3%), a wider cell (where the site was the same) by 0.04 eV (2.8%), and more held layers by 0.11 eV (7.6%), where the percentages are of those energies' mean size.", "series": ["Thermal ALD on Al₃Sc(111) with Al(N(CH3)2)3 and then H2, in which the metal's precursor changes", "Thermal ALD on Al₃Sc(111) from Sc(MeCp)3, in which the co-reactant changes", "Thermal ALD from Sc(MeCp)3 and Al(N(CH3)2)3 and then H2, in which the film or its face changes"], "conditions": "Sc(MeCp)3 at 10 Pa for 2 s, then Al(N(CH3)2)3 at 100 Pa for 10 s, then H2 at 100 Pa for 10 s, each followed by 5 s in vacuum. Single Al(N(CH3)2)3 units are in equilibrium with larger molecules, which are taken to land as such units with no barrier.", "method": {"slab": "The slab was cut from the crystal at rev-vdW-DF2's lattice (a = 4.094 Å), and is 7.3 Å thick, with its lowest 50% of atoms held and Al and Sc outermost. In rev-vdW-DF2 it had the lowest surface energy of 9 endings of 5 low-index faces that aren't polar, each in its smallest cell, at chemical potentials midway between those of the film's equilibria with its two neighbouring solids.", "dft": "Plane-wave PAW DFT in our DFT code. Each adsorbed fragment and each step was calculated alone on a slab about 11 to 14 Å wide. Learned potentials proposed poses and paths, and rev-vdW-DF2 gave the structures and the adsorbates' harmonic vibrations. r²SCAN+rVV10, optB88-vdW and RPBE are single points on those. optB88-vdW is close kin to rev-vdW-DF2, so their agreement shows little. RPBE has no dispersion, and can leave a molecule unbound on those structures, which acts as a false barrier to its landing, so its kinetics means little for bulky precursors.", "network": "The steps were listed by rule: the loss of each ligand, the scissions of small fragments, chosen transfers of H and of ligands, and the ways to volatile products. A step outside that list may be faster. A metal complex or silane that any of our cycles doses is taken only in the pose in which it lands, even where a step makes it on the face. Some have a form that is lower by 0.2 to about 2 eV, so such a step can be far too slow. A larger ligand breaks down only by the one or two routes that a rough search with the learned potential PET-MAD found easiest, and takes H in one order. That choice matters: for one Ru precursor, adding other cycles' carbon fragments cut the growth 7 to 600 times, and the precursor's own deposition thousands of times. The co-reactant by itself runs on all this cycle's steps, which depend on the precursor's ligands, so its own deposit, and whether growth counts as self-limited, can differ greatly between cycles on one face.", "rates": "Harmonic transition-state theory, on the adsorbates' own modes less a saddle's lowest, with those under 50 cm⁻¹ raised to that, and ideal gases with their full entropy. There's no tunnelling, and equivalent paths count once. Diffusion and a molecule's landing in its adsorbed state are assumed to have no barrier. An atom joins or leaves a solid, with no barrier, as a bare adatom. On a flat face a lone one usually lies well above the solid, so the last ligand may leave more easily at a real step or island. A metal atom can also do so with one of the face's O, as at a kink, and in a further run with one halogen. Either can give etching, which may or may not be real. Where DFT's layers of a compound film's own elements, or of Al or Zn, gather into islands, atoms also pass straight between those and the solids, which can speed etching as well as growth, though a step's values are a lone adatom's. Other atoms first have to leave theirs.", "simulation": "Our own mean-field rate equations, with 15 sites a nm² and nothing fitted to measurements, ran from the clean face for up to 100 cycles. Residues can go on building up for thousands, so even a growth that isn't marked as still changing may later fall, or stop. By-products never return, one with a metal, Si or B but no C or H leaves no faster than its vapour pressure in that functional allows (where it isn't also a reactant, and the calculated solids and 100 Pa of O2 can make it up; RPBE's is often many powers of ten above the others', and can give false etching), and the face keeps its structure. In a cycle, residues stay on top and block the face, and a solid that their chemical potentials favour is only noted. The precursor was also run by itself, on the steps that all its cycles on this face share, and once more with its metal's carbides, nitrides, oxides and phosphides free to grow and one atomic layer of the film within reach. Any carbon of its own can also become graphite, with no barrier, in a third such run, and in no other. In those three its own O, and its N except on a nitride, are crowded as its other fragments are. No other solid has a surface of its own, so the model can miss the growth of an oxide that ends a real window. The cycles ended sooner only where they repeated exactly, or were very slow to integrate. Any others are marked as still changing if their deposit varied by over 5% plus 0.005 atoms a nm² in the last 30, unless they swing. A swing's mean can depend on the time steps. The metal and each calculated compound of the film's two elements can grow, with no barrier to nucleation or to mixing, though a bare metal atom reaches a compound only through its pure solid, and one atomic layer of the earlier film can react in each cycle, or in the whole of a reactant's run by itself. Many windows rest on that depth. Bare foreign adatoms that are under 1e-20 a site name no solid, unless the face also holds islands of them, or bare carbon chains.", "crowding": "A fragment's binding weakens as in DFT's layers of it, or of one with the same two or more atoms other than H, and steeply beyond the densest, which a small cell can make too sharp for a large ligand. Any other, and NH3, is raised by the layer's spreading pressure times its van der Waals footprint, and if it's volatile by at most its binding. Any attraction in DFT's layers is left out, unless single atoms gather into islands. A gas with a calculated vapour pressure counts as volatile above 1e-4 Pa, a sharp switch that can itself start or stop the growth. Only this cycle's own layers lend their curves, so another cycle on this face may crowd the same fragment differently. A molecule that may lie on top of the layer takes almost no room, so one that evaporates slowly can pile up past a layer. A metal complex's saddle is raised as its reactants are, and any other by the mean of its two sides. There are no hydrogen bonds between unlike species, so NH3 and H2O are hindered too much. In 5678 of our rev-vdW-DF2 calculations of a fragment or a saddle in a layer of another, made after this rule was chosen, the mean rise was 0.52 eV, and 0.80 eV by this rule, whose mean error was 0.50 eV (77% of the rises' mean size). 40% of those layers were of O, CO, Cl or F, and 75% on pure metals. A full layer can jam, since a step's products need their whole size in it, which can give a false lack of growth. Growth can be very sensitive to those sizes: making one residue 7% smaller cut one cycle's a hundredfold, and giving fragments that differ only in H their own sizes, in place of one, moved some onsets by over 200 K, in several functionals alike. The model also assumes that H crowds only H, that bare metal atoms crowd only each other, that a co-reactant's own O, N, halogen, Si, B, Al or Zn species crowd only each other (but for O beside a halide or oxide precursor), and that all the rest crowd each other. In DFT's layers those groups do crowd each other. The assumption stands in for a real layer's defects and for reactions on top of it, so the groups' amounts can add up to more than a real face holds. One further run has a single group. Where a layer was calculated in two cells, and its lone fragment binds more strongly in the wider one than in the narrower, that gain is left out, as is any smaller repulsion."}, "checks_against_measurements": ["This model missed our pass mark against published processes (70% of each outcome right, and temperatures within 50 K, better than guessing their median and 75% in order). So did an earlier version, whose cases guided its changes. It ran at its own doses, on flat faces, and is fitted to no case, but wasn't built blind to any. Growth counted, self-limited or not, at any temperature that the paper tried, unless one foreign solid stayed favoured. The figures are rev-vdW-DF2's. Its new cases are too few for a pass. Of 6 processes that grew the metal, it grew it in 3, but all of those are just old cases with one more dose. In 6 that grew an oxide or a nitride, it grew no metal, but nothing else either. For 7 precursors, its temperatures of decomposition were a mean 219 K from the published ones (42% of the absolute temperature; +162 K with its sign), or 120 K (23%; +40 K) if their carbon can become graphite, against 85 K for guessing their median. Many of the published ones are only upper bounds, and one is disputed. On the old cases, which are no test of the changes, it grew the metal in 19 of the 24 that did (RPBE in 4, and rev-vdW-DF2 in 2 if every adsorbate crowds every other), and wrongly in 3 of the 11 that didn't. It was off by 78 K (16%; +58 K) in 18 lowest reported temperatures of growth, against 47 K for guessing, and by 267 K (50%; +255 K) in 8 of decomposition, or 126 K (24%; +37 K) with graphite, against 86 K. Temperatures outside 50 to 650 °C count as those ends, and without graphite 9 of the 15 precursors didn't decompose below 650 °C. Most of the processes that grew the metal burn the ligands of Ru, Rh or Ir, and none confirms the model's growth from a chloride, or of a silicide or an aluminide.", "Against the tabulated enthalpies of 26 whole reactions of 12 precursors (halides, carbonyls and RuO₄), for each molecule of precursor, the mean absolute error was 1.57 eV (47% of the mean size) in rev-vdW-DF2, 1.59 (47%) in r²SCAN+rVV10, 1.94 (57%) in optB88-vdW and 1.76 (52%) in RPBE. Every one was too far uphill in every method, so the methods' spread doesn't show this error. VASP repeated three of them in all but RPBE, and was a further 0.05 to 0.36 eV uphill (2% to 13% of the error). In rev-vdW-DF2, 93 differences between them of over 0.3 eV (5.1 on average) were 15% off, and 95% had the right sign. So rev-vdW-DF2 missed our pass mark (0.5 eV and 15%). For 3 that burn two precursors' ligands, the mean absolute error was 5.53 eV (8.9% of the mean size) in rev-vdW-DF2, 4.46 (7.1%) in r²SCAN+rVV10, 5.67 (9.1%) in optB88-vdW and 4.88 (7.8%) in RPBE. So rev-vdW-DF2 missed our pass mark (the same).", "Against 15 barriers of small molecules on Ru, Rh, Ir and NiAl, derived from measurements (three are those of functionals that match molecular beams, one of them RPBE), the mean absolute error was 0.41 eV (46% of the mean size) in rev-vdW-DF2, 0.50 (55%) in r²SCAN+rVV10, 0.35 (39%) in optB88-vdW and 0.16 (18%) in RPBE. On average rev-vdW-DF2 put the 7 from the gas 0.56 eV (77%) too low, the 5 splittings on the surface 0.29 eV (31%) too low and the 3 recombinations 0.28 eV (22%) too high. In rev-vdW-DF2, 29 differences between them of over 0.2 eV (0.87 on average) were 58% off, and 86% had the right sign. So rev-vdW-DF2 missed our pass mark (0.2 eV and 25%, with differences under 50% off and 85% right in sign). RPBE met it. Trends between faces are barely tested. No measured case had a halogen, a precursor or a large ligand, or was on Mo or a silicide.", "Against 9 binding energies of H, O and small molecules on Ru, Rh and Ir, derived from measurements, the mean absolute error was 0.33 eV (29% of the mean size) in rev-vdW-DF2, 0.49 (43%) in r²SCAN+rVV10, 0.33 (29%) in optB88-vdW and 0.29 (25%) in RPBE. In rev-vdW-DF2, all of them were too strong. RPBE's error is mostly that of NH₃ and two alkanes, which it binds too weakly or not at all. In rev-vdW-DF2, 7 differences between them of over 0.2 eV (0.61 on average) were 25% off, and 100% had the right sign. So rev-vdW-DF2 missed our pass mark (0.2 eV and 25%, with differences under 50% off and 85% right in sign). Trends between faces are barely tested. No measured case had a halogen, a precursor or a large ligand, or was on Mo or a compound."], "this_network": {"fragments": 81, "steps": {"with a saddle": 116, "with no saddle on their lowest proposed path": 1, "with an estimated top": 3}, "layers": 15}, "how_steps_are_given": "Each functional's list is the reaction energy and the barrier (electronic, in eV), and log10 of the rate constant per second at 200, 300 and 400 °C. All are for the bare face, and count from reactants that lie apart, so crowding changes them. A rate is the constant times each reactant's coverage, and a landing's is for one site at its dose's pressure. The bonds and the prefactor are rev-vdW-DF2's, and the prefactor goes with the electronic barrier at 300 °C. The lists of fastest steps rank only scissions, chosen transfers and desorption, and not additions or most other reverse steps, which may be faster.", "cycle": {"simulation": "rev-vdW-DF2's at 475 °C", "outcome": "self-limited growth, off the film's composition, with solid ScN favoured", "its last cycle's balance for each Sc atom, to two figures, without traces but with side reactions, which an endless supply of gas can make huge": "0.34 ScAl(s) + Sc(MeCp)3(g) + 0.33 Al(N(CH3)2)3(g) → 0.67 Sc2Al(s) + 2.5 cyclo[C(CH2)CHCHCHCH](g) + 0.71 C2H4(g) + 1.5 C2H2(g) + 0.92 HCN(g) + 2.7 H2(g) + 0.076 CH4(g)", "route": "One closed route along that cycle's net flows, for one unit of Sc2Al. Others run beside it, so its net reaction needn't be the balance. On balance this route takes up no H2.", "net": {"reaction": "2 Sc(MeCp)3(g) + Al(N(CH3)2)3(g) → Sc2Al(s) + 6 cyclo[C(CH2)CHCHCHCH](g) + 3/2 C2H2(g) + 3 HCN(g) + 9 H2(g)", "electronic energy, and free energy at 200, 300 and 400 °C with each gas at 1 bar, in eV": {"rev-vdW-DF2": [24.96, 11.05, 8.7, 6.33], "r²SCAN+rVV10": [27.4, 13.49, 11.14, 8.76], "optB88-vdW": [24.8, 10.89, 8.53, 6.16], "RPBE": [21.07, 7.16, 4.81, 2.44]}, "agreement": "The functionals agree on the sign at 300 °C, where they differ by up to 6.33 eV, or 76% of its mean size.", "by_other_methods": {"about": "Enthalpy at 298 K, partly from measurement. The gases and the solid's free atoms are in each method, in Gaussians, with rev-vdW-DF2's vibrations. The atoms condense by their elements' measured enthalpies of sublimation (CRC Handbook, 2000), and a compound forms from its elements in rev-vdW-DF2. It has no spin–orbit coupling, whose lowering of a heavy atom would put deposition further downhill. No rate or simulation uses it. Against the tabulated enthalpies of 12 reductions of gaseous halides and oxides by H₂, the mean absolute error was 0.46 eV (20% of the mean size) in ωB97M-V, 0.55 (23%) in ωB97M(2) and 0.35 (15%) in CCSD(T). So ωB97M-V missed our pass mark (0.5 eV and 15%). On the 26 reactions by which the slabs' methods were checked, the mean absolute error was 0.72 eV (21% of the mean size) in ωB97M-V, 0.85 (25%) in ωB97M(2) and 0.32 (9.4%) in CCSD(T). On the 3 that burn ligands, the mean absolute error was 1.68 eV (2.7% of the mean size) in ωB97M-V, 1.68 (2.7%) in ωB97M(2) and 0.32 (2.1%) in CCSD(T) (on the 1 that gave a value). No scored case had Rh or Ir.", "enthalpy_at_25_°C_eV": {"CCSD(T)": 22.73, "ωB97M-V": 23.34, "ωB97M(2)": 23.22}}}, "doses": [{"dose": "Sc(MeCp)3", "sum": "2 ScAl(s) + 2 Sc(MeCp)3(g) → 2 Sc2Al(s) + 6 cyclo[C(CH2)CHCHCHCH](g) + 3 H2(g)", "steps": [{"step": "Sc(MeCp)3(g) → Sc(MeCp)3*", "times": "2", "rev-vdW-DF2": [-1.63, 0.0, 3.7, 3.6, 3.6], "r²SCAN+rVV10": [-1.64, 0.0, 3.7, 3.6, 3.6], "optB88-vdW": [-1.71, 0.0, 3.7, 3.6, 3.6], "RPBE": [-0.14, 0.0, -1.6, -1.6, -1.7]}, {"step": "Sc(MeCp)3* → Sc(MeCp)2* + (MeCp)*", "times": "2", "note": "Its top isn't a converged saddle, but is held where a learned potential's was.", "rev-vdW-DF2": [-0.78, 4.6, 6.0, 7.0], "r²SCAN+rVV10": [-0.76, 0.86, 3.9, 5.4, 6.4], "optB88-vdW": [-0.67, 4.1, 5.6, 6.6], "RPBE": [-0.15, 1.33, -1.2, 1.2, 2.9], "log10_prefactor": 12.9}, {"step": "Sc(MeCp)2* → Sc(MeCp)* + (MeCp)*", "times": "2", "note": "Its top is the highest of several saddles.", "rev-vdW-DF2": [-0.1, 0.54, 7.4, 8.4, 9.2], "r²SCAN+rVV10": [-0.1, 0.64, 6.4, 7.6, 8.4], "optB88-vdW": [-0.07, 0.54, 7.5, 8.5, 9.2], "RPBE": [-0.3, 0.35, 9.4, 10.1, 10.6], "bonds_at_the_saddle": "Sc–C 4.23 Å", "log10_prefactor": 13.2}, {"step": "Sc(MeCp)* → Sc(cyclo[C(CH2)CHCHCHCH])* + H*", "times": "2", "rev-vdW-DF2": [0.21, 1.0, 3.6, 5.2, 6.4], "r²SCAN+rVV10": [0.19, 1.09, 2.7, 4.5, 5.7], "optB88-vdW": [0.23, 1.03, 3.3, 4.9, 6.1], "RPBE": [0.54, 1.14, 2.1, 4.0, 5.3], "bonds_at_the_saddle": "C–H 1.75 Å", "log10_prefactor": 14.0}, {"step": "Sc(cyclo[C(CH2)CHCHCHCH])* → Sc* + cyclo[C(CH2)CHCHCHCH]*", "times": "2", "note": "Its top is the highest of several saddles.", "rev-vdW-DF2": [1.16, 1.93, -7.4, -3.8, -1.3], "r²SCAN+rVV10": [1.39, 2.31, -11.5, -7.2, -4.2], "optB88-vdW": [1.19, 1.94, -7.6, -4.0, -1.4], "RPBE": [1.44, 2.21, -10.5, -6.3, -3.4], "bonds_at_the_saddle": "Sc–C 4.13 Å", "log10_prefactor": 13.1}, {"step": "(MeCp)* → cyclo[C(CH2)CHCHCHCH]* + H*", "times": "4", "rev-vdW-DF2": [0.07, 1.32, 0.5, 2.6, 4.2], "r²SCAN+rVV10": [0.02, 1.33, 0.4, 2.5, 4.1], "optB88-vdW": [0.08, 1.35, 0.2, 2.4, 3.9], "RPBE": [0.29, 1.45, -1.0, 1.4, 3.2], "bonds_at_the_saddle": "C–H 1.65 Å", "log10_prefactor": 14.2}, {"step": "cyclo[C(CH2)CHCHCHCH]* → cyclo[C(CH2)CHCHCHCH](g)", "times": "6", "rev-vdW-DF2": [2.49, 2.49, -7.9, -3.4, -0.3], "r²SCAN+rVV10": [2.62, 2.62, -9.3, -4.6, -1.3], "optB88-vdW": [2.45, 2.45, -7.4, -3.0, 0.0], "RPBE": [1.2, 1.2, 5.8, 7.9, 9.3], "log10_prefactor": 18.5}, {"step": "2 H* → H2*", "times": "3", "note": "Its top is the highest of several saddles.", "rev-vdW-DF2": [0.59, 1.05, 2.3, 4.3, 5.6], "r²SCAN+rVV10": [0.71, 1.14, 1.3, 3.5, 4.9], "optB88-vdW": [0.6, 1.1, 1.8, 3.8, 5.2], "RPBE": [0.52, 1.03, 2.5, 4.4, 5.8], "bonds_at_the_saddle": "H–H 1.01 Å", "log10_prefactor": 13.5}, {"step": "H2* → H2(g)", "times": "3", "rev-vdW-DF2": [0.28, 0.28, 11.8, 12.1, 12.3], "r²SCAN+rVV10": [0.3, 0.3, 11.5, 11.9, 12.2], "optB88-vdW": [0.27, 0.27, 11.9, 12.2, 12.4], "RPBE": [0.09, 0.09, 13.0, 13.1, 13.1], "log10_prefactor": 14.6}, {"step": "Sc* → Sc(s)", "times": "2", "reaction_energy_eV": {"rev-vdW-DF2": -0.43, "r²SCAN+rVV10": -0.4, "optB88-vdW": -0.45, "RPBE": -0.41}}, {"step": "2 ScAl(s) → Sc2Al(s) + Al*", "times": "2", "reaction_energy_eV": {"r²SCAN+rVV10": 0.82, "optB88-vdW": 0.77, "RPBE": 0.8}}, {"step": "Sc(s) + Al* → ScAl(s)", "times": "2", "reaction_energy_eV": {"rev-vdW-DF2": -1.0, "r²SCAN+rVV10": -1.02, "optB88-vdW": -0.94, "RPBE": -0.97}}]}, {"dose": "Al(N(CH3)2)3", "sum": "Sc2Al(s) + Al(N(CH3)2)3(g) → 2 ScAl(s) + 9 H2(g) + 3/2 C2* + 3 C* + 3 N*", "steps": [{"step": "Al(N(CH3)2)3(g) → Al(N(CH3)2)3*", "rev-vdW-DF2": [-2.03, 0.0, 1.7, 3.3, 4.4], "r²SCAN+rVV10": [-2.13, 0.0, 0.6, 2.4, 3.6], "optB88-vdW": [-2.14, 0.0, 1.0, 2.7, 3.9], "RPBE": [-0.32, 0.0, 2.0, 1.5, 1.3]}, {"step": "Al(N(CH3)2)3* → Al(N(CH3)2)2* + N(CH3)2*", "rev-vdW-DF2": [0.03, 0.49, 7.8, 8.6, 9.3], "r²SCAN+rVV10": [0.04, 0.51, 7.6, 8.5, 9.1], "optB88-vdW": [0.08, 0.54, 7.2, 8.2, 8.9], "RPBE": [-0.18, 0.57, 7.0, 8.0, 8.7], "bonds_at_the_saddle": "Al–N 2.68 Å", "log10_prefactor": 13.0}, {"step": "Al(N(CH3)2)2* → Al(N(CH3)2)* + N(CH3)2*", "rev-vdW-DF2": [0.39, 0.73, 6.3, 7.6, 8.5], "r²SCAN+rVV10": [0.32, 0.77, 5.9, 7.3, 8.2], "optB88-vdW": [0.43, 0.74, 6.2, 7.5, 8.5], "RPBE": [0.24, 0.59, 7.8, 8.8, 9.6], "bonds_at_the_saddle": "Al–N 3.09 Å", "log10_prefactor": 14.0}, {"step": "Al(N(CH3)2)* → Al* + N(CH3)2*", "rev-vdW-DF2": [0.0, 0.49, 7.4, 8.3, 8.9], "r²SCAN+rVV10": [0.07, 0.71, 5.1, 6.4, 7.3], "optB88-vdW": [-0.01, 0.46, 7.7, 8.5, 9.1], "RPBE": [0.49, 0.86, 3.5, 5.0, 6.1], "bonds_at_the_saddle": "Al–N 2.82 Å", "log10_prefactor": 12.6}, {"step": "N(CH3)2* → CH3NCH2* + H*", "times": "3", "rev-vdW-DF2": [-0.46, 0.77, 6.2, 7.4, 8.2], "r²SCAN+rVV10": [-0.55, 0.83, 5.5, 6.8, 7.7], "optB88-vdW": [-0.45, 0.81, 5.7, 7.0, 7.8], "RPBE": [-0.24, 0.92, 4.6, 6.0, 7.0], "bonds_at_the_saddle": "C–H 1.75 Å", "log10_prefactor": 14.1}, {"step": "CH3NCH2* → CH3NCH* + H*", "times": "3", "rev-vdW-DF2": [0.09, 0.61, 7.7, 8.7, 9.3], "r²SCAN+rVV10": [0.1, 0.67, 7.1, 8.2, 8.9], "optB88-vdW": [0.07, 0.63, 7.5, 8.5, 9.2], "RPBE": [0.13, 0.65, 7.3, 8.3, 9.0], "bonds_at_the_saddle": "C–H 1.62 Å", "log10_prefactor": 14.1}, {"step": "CH3NCH* → CH3N* + CH*", "times": "3", "rev-vdW-DF2": [-0.6, 0.8, 5.4, 6.7, 7.7], "r²SCAN+rVV10": [0.77, 5.6, 6.9, 7.9], "optB88-vdW": [-0.72, 0.73, 6.0, 7.3, 8.2], "RPBE": [-0.42, 0.94, 3.8, 5.5, 6.6], "bonds_at_the_saddle": "C–N 2.02 Å", "log10_prefactor": 13.7}, {"step": "CH3N* → CH2N* + H*", "times": "3", "rev-vdW-DF2": [0.66, 0.95, 4.4, 5.9, 7.0], "r²SCAN+rVV10": [0.74, 1.02, 3.7, 5.3, 6.4], "optB88-vdW": [0.65, 0.98, 4.1, 5.6, 6.7], "RPBE": [0.72, 1.02, 3.6, 5.3, 6.4], "bonds_at_the_saddle": "C–H 1.79 Å", "log10_prefactor": 14.2}, {"step": "CH2N* → HCN* + H*", "times": "3", "rev-vdW-DF2": [0.25, 1.0, 3.6, 5.1, 6.3], "r²SCAN+rVV10": [0.11, 1.0, 3.5, 5.1, 6.2], "optB88-vdW": [0.2, 1.02, 3.3, 4.9, 6.1], "RPBE": [0.44, 1.08, 2.7, 4.5, 5.7], "bonds_at_the_saddle": "C–H 1.59 Å", "log10_prefactor": 13.9}, {"step": "HCN* → CH* + N*", "times": "3", "rev-vdW-DF2": [-0.53, 0.59, 7.3, 8.4, 9.1], "r²SCAN+rVV10": [-0.58, 0.62, 7.1, 8.2, 9.0], "optB88-vdW": [-0.65, 0.53, 8.0, 9.0, 9.6], "RPBE": [-0.47, 0.72, 6.0, 7.3, 8.2], "bonds_at_the_saddle": "C–N 2.14 Å", "log10_prefactor": 13.6}, {"step": "CH* → C* + H*", "times": "9/2", "rev-vdW-DF2": [-0.41, 1.44, -0.8, 1.7, 3.4], "r²SCAN+rVV10": [-0.31, 1.56, -2.1, 0.6, 2.5], "optB88-vdW": [-0.4, 1.45, -0.9, 1.6, 3.3], "RPBE": [-0.2, 1.54, -1.9, 0.7, 2.6], "bonds_at_the_saddle": "C–H 1.66 Å", "log10_prefactor": 14.3}, {"step": "CH* + C* → CHC*", "times": "3/2", "rev-vdW-DF2": [0.34, 1.47, -2.5, 0.3, 2.2], "r²SCAN+rVV10": [0.32, 1.61, -4.0, -1.0, 1.1], "optB88-vdW": [0.41, 1.47, -2.5, 0.2, 2.2], "RPBE": [0.14, 1.37, -1.4, 1.1, 2.9], "bonds_at_the_saddle": "C–C 2.40 Å", "log10_prefactor": 13.2}, {"step": "CHC* → C2* + H*", "times": "3/2", "rev-vdW-DF2": [-0.21, 0.88, 5.0, 6.4, 7.5], "r²SCAN+rVV10": [-0.19, 1.01, 3.7, 5.4, 6.5], "optB88-vdW": [-0.26, 0.89, 4.9, 6.4, 7.4], "RPBE": [-0.07, 0.99, 3.9, 5.5, 6.7], "bonds_at_the_saddle": "C–H 1.58 Å", "log10_prefactor": 14.2}, {"step": "2 H* → H2*", "times": "9", "values": "as above"}, {"step": "H2* → H2(g)", "times": "9", "values": "as above"}, {"step": "Sc2Al(s) + Al* → 2 ScAl(s)", "reaction_energy_eV": {"r²SCAN+rVV10": -0.82, "optB88-vdW": -0.77, "RPBE": -0.8}}]}, {"dose": "H2", "sum": "3 H2(g) + 3/2 C2* + 3 C* + 3 N* → 3/2 C2H2(g) + 3 HCN(g)", "steps": [{"step": "H2(g) → H2*", "times": "3", "rev-vdW-DF2": [-0.28, 0.0, 5.8, 5.7, 5.7], "r²SCAN+rVV10": [-0.3, 0.0, 5.8, 5.7, 5.7], "optB88-vdW": [-0.27, 0.0, 5.8, 5.7, 5.7], "RPBE": [-0.09, 0.0, 4.9, 5.0, 5.1]}, {"step": "H2* → 2 H*", "times": "3", "note": "Its top is the highest of several saddles.", "rev-vdW-DF2": [-0.59, 0.46, 8.2, 8.9, 9.3], "r²SCAN+rVV10": [-0.71, 0.43, 8.6, 9.2, 9.6], "optB88-vdW": [-0.6, 0.5, 7.8, 8.5, 9.1], "RPBE": [-0.52, 0.52, 7.7, 8.4, 8.9], "bonds_at_the_saddle": "H–H 1.01 Å", "log10_prefactor": 12.9}, {"step": "C2* + H* → CHC*", "times": "3/2", "rev-vdW-DF2": [0.21, 1.09, 1.6, 3.6, 5.0], "r²SCAN+rVV10": [0.19, 1.19, 0.6, 2.8, 4.3], "optB88-vdW": [0.26, 1.14, 1.1, 3.2, 4.7], "RPBE": [0.07, 1.06, 1.9, 3.9, 5.3], "bonds_at_the_saddle": "C–H 1.58 Å", "log10_prefactor": 13.2}, {"step": "CHC* + H* → C2H2*", "times": "3/2", "rev-vdW-DF2": [-0.38, 1.07, 2.3, 4.2, 5.6], "r²SCAN+rVV10": [-0.25, 1.27, 0.1, 2.5, 4.1], "optB88-vdW": [-0.35, 1.12, 1.7, 3.8, 5.2], "RPBE": [-0.59, 0.94, 3.7, 5.4, 6.6], "bonds_at_the_saddle": "C–H 1.57 Å", "log10_prefactor": 13.6}, {"step": "C2H2* → C2H2(g)", "times": "3/2", "rev-vdW-DF2": [2.35, 2.35, -7.7, -3.4, -0.4], "r²SCAN+rVV10": [2.52, 2.52, -9.5, -4.9, -1.7], "optB88-vdW": [2.35, 2.35, -7.7, -3.5, -0.5], "RPBE": [1.71, 1.71, -0.9, 2.2, 4.3], "log10_prefactor": 17.2}, {"step": "C* + H* → CH*", "times": "3", "rev-vdW-DF2": [0.41, 1.85, -5.7, -2.3, 0.0], "r²SCAN+rVV10": [0.31, 1.87, -5.9, -2.5, -0.1], "optB88-vdW": [0.4, 1.85, -5.8, -2.4, 0.0], "RPBE": [0.2, 1.74, -4.6, -1.4, 0.9], "bonds_at_the_saddle": "C–H 1.66 Å", "log10_prefactor": 13.9}, {"step": "CH* + N* → HCN*", "times": "3", "rev-vdW-DF2": [0.53, 1.12, 1.4, 3.5, 5.0], "r²SCAN+rVV10": [0.58, 1.2, 0.6, 2.9, 4.4], "optB88-vdW": [0.65, 1.18, 0.8, 3.0, 4.6], "RPBE": [0.47, 1.19, 0.7, 2.9, 4.5], "bonds_at_the_saddle": "C–N 2.14 Å", "log10_prefactor": 13.4}, {"step": "HCN* → HCN(g)", "times": "3", "rev-vdW-DF2": [1.74, 1.74, -1.3, 1.8, 4.1], "r²SCAN+rVV10": [1.94, 1.94, -3.4, 0.1, 2.6], "optB88-vdW": [1.8, 1.8, -2.0, 1.3, 3.6], "RPBE": [0.9, 0.9, 7.7, 9.3, 10.4], "log10_prefactor": 17.1}]}]}, "competing_reactions": {"fastest_steps_of_each_reactant_and_ligand": {"Sc(MeCp)3*": [{"step": "Sc(MeCp)3* → Sc(MeCp)2* + (MeCp)*", "values": "as above"}, {"step": "Sc(MeCp)3* → Sc(MeCp)3(g)", "rev-vdW-DF2": [1.63, 1.63, 2.3, 5.2, 7.2], "r²SCAN+rVV10": [1.64, 1.64, 2.2, 5.1, 7.1], "optB88-vdW": [1.71, 1.71, 1.5, 4.5, 6.7], "RPBE": [0.14, 0.14, 13.0, 13.1, 13.1], "log10_prefactor": 19.5}, {"step": "Sc(MeCp)3* → Sc(cyclo[C(CH2)CHCHCHCH])(MeCp)2* + H*", "rev-vdW-DF2": [-0.34, 1.21, 2.1, 4.1, 5.5], "r²SCAN+rVV10": [-0.32, 1.26, 1.5, 3.6, 5.0], "optB88-vdW": [-0.29, 1.23, 1.9, 3.9, 5.3], "RPBE": [0.68, 1.27, 1.4, 3.5, 5.0], "bonds_at_the_saddle": "C–H 1.68 Å", "log10_prefactor": 14.7}], "Al(N(CH3)2)3*": [{"step": "Al(N(CH3)2)3* → Al(N(CH3)2)2* + N(CH3)2*", "values": "as above"}, {"step": "Al(N(CH3)2)3* → Al(N(CH3)2)3(g)", "rev-vdW-DF2": [2.03, 2.03, -2.4, 1.2, 3.8], "r²SCAN+rVV10": [2.13, 2.13, -3.4, 0.4, 3.0], "optB88-vdW": [2.14, 2.14, -3.5, 0.3, 3.0], "RPBE": [0.32, 0.32, 13.0, 13.1, 13.1], "log10_prefactor": 19.1}], "H2*": [{"step": "H2* → H2(g)", "values": "as above"}, {"step": "H2* → 2 H*", "values": "as above"}], "(MeCp)*": [{"step": "(MeCp)* → cyclo[C(CH2)CHCHCHCH]* + H*", "values": "as above"}], "N(CH3)2*": [{"step": "N(CH3)2* → CH3NCH2* + H*", "values": "as above"}]}, "the_precursor_alone": {"about": "One dose and purge of the precursor on the clean face at 400 °C, in rev-vdW-DF2's simulation.", "gases_given_off_less_taken_up_per_nm2": {"H2(g)": 5.8, "Sc(MeCp)3(g)": -0.82, "cyclo[C(CH2)CHCHCHCH](g)": 0.33}, "left_on_each_nm2": {"C2*": 3.8, "C*": 1.7, "Sc(cyclo[C(CH2)CHCHCHCH])*": 0.57, "Al*": 0.16}, "one_of_its_routes": "Sc(MeCp)3(g) → Sc(cyclo[C(CH2)CHCHCHCH])* + 2 cyclo[C(CH2)CHCHCHCH](g) + 3/2 H2(g)", "steps": [{"step": "Sc(MeCp)3(g) → Sc(MeCp)3*", "values": "as above"}, {"step": "Sc(MeCp)3* → Sc(MeCp)2* + (MeCp)*", "values": "as above"}, {"step": "Sc(MeCp)2* → Sc(MeCp)* + (MeCp)*", "values": "as above"}, {"step": "Sc(MeCp)* → Sc(cyclo[C(CH2)CHCHCHCH])* + H*", "values": "as above"}, {"step": "(MeCp)* → cyclo[C(CH2)CHCHCHCH]* + H*", "times": "2", "values": "as above"}, {"step": "cyclo[C(CH2)CHCHCHCH]* → cyclo[C(CH2)CHCHCHCH](g)", "times": "2", "values": "as above"}, {"step": "2 H* → H2*", "times": "3/2", "values": "as above"}, {"step": "H2* → H2(g)", "times": "3/2", "values": "as above"}]}, "by_thermodynamics": {"about": "Each reactant's most favourable overall reaction by itself or with the film, whatever its rate, among the calculated solids and this network's gases, by rev-vdW-DF2's free energy at 300 °C.", "Sc(MeCp)3": {"reaction": "8 Al3Sc(s) + Sc(MeCp)3(g) → 6 Al4C3(s) + 9 ScH2(s) + 3/2 H2(g)", "electronic energy, and free energy at 200, 300 and 400 °C with each gas at 1 bar, in eV": {"rev-vdW-DF2": [-10.09, -10.74, -10.38, -10.03], "r²SCAN+rVV10": [-12.29, -12.94, -12.57, -12.22], "optB88-vdW": [-13.68, -14.34, -13.97, -13.62], "RPBE": [-1.08, -1.73, -1.36, -1.01]}, "agreement": "The functionals agree on the sign at 300 °C, where they differ by up to 12.61 eV, or 132% of its mean size."}, "Al(N(CH3)2)3": {"reaction": "5 Al3Sc(s) + [Al(N(CH3)2)3]2(g) → 4 Al4C3(s) + AlN(s) + 5 ScN(s) + 18 H2(g)", "electronic energy, and free energy at 200, 300 and 400 °C with each gas at 1 bar, in eV": {"rev-vdW-DF2": [-10.71, -23.68, -25.5, -27.38], "r²SCAN+rVV10": [-11.86, -24.83, -26.65, -28.53], "optB88-vdW": [-13.3, -26.26, -28.09, -29.96], "RPBE": [-4.86, -17.83, -19.65, -21.53]}, "agreement": "The functionals agree on the sign at 300 °C, where they differ by up to 8.44 eV, or 34% of its mean size."}, "H2": "none"}, "decomposition_in_the_gas": {"method": "Single points in Gaussian bases in our DFT code, on PBE0-D3(BJ) structures, for the single steps that a search with the learned potential OrbMol-v2 found likeliest. Saddles have transition-state theory's rates, and bonds that break without one a ceiling, from rejoining at every collision. The rates are for 10 Pa of the vapour in 100 Pa of N2, and are forward ones alone, so less is lost where the products rejoin. Surfaces, chains and routes of several steps aren't counted, and can be far faster. Against 5 measured rates of silanes' and aluminium alkyls' eliminations at high pressure, the rates were off by a mean factor of 18.1 in ωB97M-V, 19.8 in PBE0-D3(BJ) and 86.0 in r²SCAN-D4. As free-energy barriers, in ωB97M-V, 8 differences between them of over 0.2 eV (0.68 on average) were 29% off, and 100% had the right sign. So ωB97M-V missed our pass mark (tenfold, with differences under 50% off and 85% right in sign). No transition metal's rate was checked, nor the slowing at low pressure. These rates aren't in the simulation.", "Sc(MeCp)3": {"fastest_at_400_°C": "Sc(MeCp)3 → Sc(MeCp)2 + MeCp", "doubts": ["The total lacks Sc(MeCp)3 → ScH(MeCp)2 + cyclo[C(CH2)CHCHCHCH], which has no rate but may be faster."], "log10 of a ceiling on the calculated channels' forward rate per second at 200, 300 and 400 °C": {"ωB97M-V": [-8.9, -5.0, -1.7], "PBE0-D3(BJ)": [-5.7, -2.4, -0.1], "r²SCAN-D4": [-4.4, -1.4, 0.8], "ωB97M(2)": [-8.0, -4.4, -1.8], "CCSD(T)": [-7.2, -3.8, -1.3]}}, "Al(N(CH3)2)3": {"fastest_at_400_°C": "Al(N(CH3)2)3 → AlH(N(CH3)2)2 + CH3NCH2", "doubts": ["These are the rates of the route through single Al(N(CH3)2)3 alone, and neither the vapour's rate nor a ceiling on it: at 300 °C it's mostly oligomers, which may decompose far faster by themselves.", "Some of these results are doubtful; see the notes after them."], "log10 of the calculated channels' forward rate per second at 200, 300 and 400 °C": {"ωB97M-V": [-10.5, -5.0, -1.2], "PBE0-D3(BJ)": [-9.6, -4.3, -0.5], "r²SCAN-D4": [-8.3, -3.2, 0.4], "ωB97M(2)": [-10.5, -5.0, -1.2], "CCSD(T)": [-10.8, -5.3, -1.4]}, "notes_on_the_results": {"doubts": ["The splitting of Al2(N(CH3)2)6 isn't counted as decomposition. In ωB97M-V, under 0.1% of the formula units in 10 Pa are single Al(N(CH3)2)3 at 100 °C, and 16.8% at 400 °C. The total lacks their reactions with each other, and the oligomers' own channels."]}}, "H2": {"fastest_at_400_°C": "H2 → 2 H", "log10 of a ceiling on the calculated channels' forward rate per second at 200, 300 and 400 °C": {"ωB97M-V": [-39.8, -31.6, -25.8], "PBE0-D3(BJ)": [-38.0, -30.1, -24.5], "r²SCAN-D4": [-39.4, -31.3, -25.6], "ωB97M(2)": [-39.8, -31.6, -25.8], "CCSD(T)": [-40.2, -31.9, -26.1]}}}}, "simulated_growth": {"about": "Simulated every 25 °C. Growth is the metal's atoms a nm² in the last cycle, and counts from 0.15. It's unlimited, as in chemical vapour deposition, if it's over 30 or if a dose of the precursor by itself still deposits over a quarter as much after 200 to 1,900 s of it, on the shared steps, which lack any traps or routes that this cycle's add. That deposit may then still be changing, by tenfold or more. What one reactant deposits otherwise is named at about that share, and etching is a net loss of the metal. Such rates assume an endless supply of gas. Self-limited growth needn't be saturated, since the cycle may clear the residues that stop a reactant by itself. A window is where growth is self-limited, the metal's share of the deposit is within 9 at.% of the film's, the precursor doesn't go on depositing with its residues, and no foreign solid is named. One is named only if it's favoured at the end of every dose (in unlimited growth, of the precursor's), among the elements and the incomplete set of compounds, nearly all binary, that were calculated. The face also has to hold over one atom a nm² of each of its foreign elements, even if only in whole ligands, so a solid may be favoured within a window too. Of several, the one that gains most for each of its atoms is named, though another may be more stable. Wherever growth passed those tests as self-limited, up to five cycles were also run with the precursor's dose 100 times as long, and likewise with that of any co-reactant with Al or Zn. The precursor's part of a deposit is its metal, and that co-reactant's is all the rest. Unless that part was then under 4.5 atoms a nm², or under 7.5 times the usual growth, whole runs followed with the dose 10 and 100 times as long, and one that swings gives its mean. A rise from one length to the next is steep if each usual dose's length adds over 0.15 atoms a nm², and over a quarter of the usual growth. Growth doesn't count as self-limited where that part passes 45 atoms a nm² (80 for the precursor on a metal, with a co-reactant of Si or B, or with one of Al or Zn where the precursor alone deposits under 0.15) with or after a steep rise, even if it then levels off. Where the hundredfold dose gave under 45, but over 13.5 and over 22.5 times the usual growth, a dose 1,000 times as long was run too, which counts only if its own rise is steep. All those runs start from the clean face, which a longer dose can poison sooner, so a rise can be missed. The amounts are given up to 400 °C, and not for the further runs. All four functionals put every checked deposition from a halide, a carbonyl or RuO4 too far uphill, by about half of its enthalpy's mean size, so a lack of growth, or etching, may be false even where they agree.", "doubt": "Any metal from the precursor by itself grows at this compound face's rates, though it would soon cover the face, so such growth may be false. As the precursor lands, a ligand already lets go of much of its hold on the metal, so its binding includes that, and its first barriers aren't those of the whole molecule. Whether a search finds such a form is partly chance, and can make similar precursors' binding differ by over 2 eV. The precursor's carbon has no sink in the model's main runs, so any that stays shuts the face, and limits the growth by assumption. A lack of deposition by the precursor alone, or a window's upper end, is therefore no sign that it's stable. In the other limit, if its carbon can also become graphite with no barrier, which may be too easy, the precursor alone first goes on depositing at 375 °C in rev-vdW-DF2. Only bare C atoms and chains become graphite, so any other fragments can jam the face, and delay that by over 100 K. Growth counts as self-limited at 550 to 575 and 625 °C in rev-vdW-DF2; 650 °C in r²SCAN+rVV10; 625 to 650 °C in optB88-vdW, but may not be saturated, since at up to 100 K less the deposit rises steeply with a longer dose. Near or below the simulated amounts of C* and N*, DFT's layers rebuild the face or react, so their saturation is unsure, and a real face may go on reacting.", "rev-vdW-DF2": {"°C": [100, 150, 200, 250, 300, 350, 400], "Sc in a cycle": [0, 0, 0, 0, 0, 0.036, 0.089], "Al in a cycle": [0, 0, 0, 0, 0.0097], "Sc from the precursor alone, with no sink for its carbon": [0, 0, 0, 0, 0, 0.012, 0.015], "Sc from the precursor alone, if its residues can form solids, and its carbon graphite, with no barrier": [0, 0, 0, 0, 0, 0.064, 0.83], "still_changing_in_the_last_cycle": "350 to 375 and 425 to 500 °C", "C left in broken ligands by its first dose": [1.8, 11, 13, 17, 13], "at_400_°C_where_the_cycles_give_no_growth": {"most_limiting_step": "CH2CH* + H* → C2H4*, in the dose and purge of H2. Its barrier on the bare face is 0.81 eV. Made ten times faster both ways, it raises the growth a few cycles later from 0.089 to 0.27, the most of 29 tried that pile up no residue. Over the last 20 of 200 more cycles the mean growth is 0.11 with that haste, and 0.014 without."}}, "r²SCAN+rVV10": {"outcomes": {"50 to 100 °C": "no growth of Al3Sc, with solid AlN favoured", "125 °C": "no growth of Al3Sc, with solid ScN favoured", "150 to 225 °C": "no growth of Al3Sc, with solid AlN favoured", "250 °C": "no growth of Al3Sc, with solid C favoured", "275 to 425 °C": "no growth of Al3Sc, with solid AlN favoured", "450 to 525 °C": "no growth of Al3Sc, with solid ScN favoured", "550 to 575 °C": "self-limited growth, off the film's composition, with solid ScN favoured", "600 to 625 °C": "growth, off the film's composition, with solid ScN favoured; the deposit rises steeply with a longer dose of Al(N(CH3)2)3, to several layers", "650 °C": "self-limited growth, off the film's composition, with solid ScN favoured"}, "°C": [100, 150, 200, 250, 300, 350, 400], "Sc in a cycle": [0, 0, 0, 0, 0, 0, 0.0052], "Al in a cycle": [0, 0, 0, 0, 0, 0, 0.015], "Sc from the precursor alone, with no sink for its carbon": [0, 0, 0, 0, 0, 0, 0], "Sc from the precursor alone, if its residues can form solids, and its carbon graphite, with no barrier": [0, 0, 0, 0, 0, 0, 0], "still_changing_in_the_last_cycle": "450 to 525 °C", "C left in broken ligands by its first dose": [1.2, 5.5, 12, 15, 17, 13], "at_400_°C_where_the_cycles_give_no_growth": {"left_on_each_nm2": {"Al*": 13, "Sc(cyclo[C(CH2)CHCHCHCH])*": 2.5, "C*": 0.32}, "most_limiting_step": "Sc(cyclo[C(CH2)CHCHCHCH])* → Sc* + cyclo[C(CH2)CHCHCHCH]*, in the dose and purge of Al(N(CH3)2)3. Its barrier on the bare face is 2.31 eV. Made ten times faster both ways, it raises the growth a few cycles later from 0.0052 to 0.047, the most of 22 tried that pile up no residue. Over the last 20 of 200 more cycles the mean growth is 0.032 with that haste, and 0.0052 without. It makes a bare adatom, which real growth may not need."}}, "optB88-vdW": {"°C": [100, 150, 200, 250, 300, 350, 400], "Sc in a cycle": [0, 0, 0, 0, 0, 0, 0.037], "Al in a cycle": [0, 0, 0, 0, 0], "Sc from the precursor alone, with no sink for its carbon": [0, 0, 0, 0, 0, 0.014, 0.023], "the same if its residues can form solids": [0, 0, 0, 0, 0, 0.026, 0.12], "Sc from the precursor alone, if its residues can form solids, and its carbon graphite, with no barrier": [0, 0, 0, 0, 0, 0.046, 0.63], "still_changing_in_the_last_cycle": "325 and 400 to 550 °C", "C left in broken ligands by its first dose": [1.7, 9.8, 13, 14, 15, 15, 12], "at_400_°C_where_the_cycles_give_no_growth": {"most_limiting_step": "Sc(MeCp)3* → Sc(MeCp)2* + (MeCp)*, in the dose and purge of Sc(MeCp)3. Its barrier on the bare face is 0.84 eV. Made ten times faster both ways, it raises the growth a few cycles later from 0.044 to 0.21, the most of 19 tried that pile up no residue. Over the last 20 of 200 more cycles the mean growth is 0.14 with that haste, and 0.065 without."}}, "RPBE": {"outcomes": {"50 to 450 °C": "no growth of Al3Sc", "475 to 650 °C": "no growth of Al3Sc; the co-reactant by itself, from the clean face, goes on depositing its own metal"}, "°C": [100, 150, 200, 250, 300, 350, 400], "Sc in a cycle": [0, 0, 0, 0, 0, 0, 0], "Al in a cycle": [0, 0, 0, 0, 0, 0, 0], "Sc from the precursor alone, with no sink for its carbon": [0, 0, 0, 0, 0, 0, 0], "Sc from the precursor alone, if its residues can form solids, and its carbon graphite, with no barrier": [0, 0, 0, 0, 0, 0, 0], "atoms from Al(N(CH3)2)3 alone, in one dose after a long exposure of the clean face": [0, 0, 0, 0, 0.04, 0.064, 0.097], "still_changing_in_the_last_cycle": "450 to 475 °C", "C left in broken ligands by its first dose": [0, 0, 0, 0, 0, 0, 0], "at_400_°C_where_the_cycles_give_no_growth": {"left_on_each_nm2": {"Al*": 11, "C*": 0.26, "N*": 0.091}}}, "rev-vdW-DF2, if every adsorbate crowds every other": {"50 to 250 °C": "no growth of Al3Sc, with solid AlN favoured", "275 to 300 °C": "no growth of Al3Sc, with solid C favoured", "325 to 375 °C": "no growth of Al3Sc, with solid AlN favoured", "400 to 450 °C": "no growth of Al3Sc, with solid AlN favoured; the precursor by itself deposits more if its residues can form Sc2C3", "475 to 500 °C": "no growth of Al3Sc, with solid AlN favoured; the co-reactant by itself, from the clean face, goes on depositing its own metal; the precursor by itself deposits more if its residues can form Sc2C3", "525 to 650 °C": "the cycles deposit an excess of the co-reactant's metal, with solid AlN favoured; the co-reactant by itself, from the clean face, goes on depositing its own metal; the precursor by itself deposits more if its residues can form Sc2C3"}}, "one_simulated_cycle": {"about": "Cycle 100 of rev-vdW-DF2's simulation at 475 °C, on each nm². Only the largest amounts are given.", "doses": [{"dose": "Sc(MeCp)3", "gases_given_off_less_taken_up": {"H2(g)": 0.65, "cyclo[C(CH2)CHCHCHCH](g)": 0.49, "Sc(MeCp)3(g)": -0.2}, "left_after_its_purge": {"N*": 15, "C2*": 3.4, "C*": 2.7, "Sc*": 0.54}, "change_in_solids": {"ScAl(s)": -0.2, "Sc2Al(s)": 0.2}}, {"dose": "Al(N(CH3)2)3", "gases_given_off_less_taken_up": {"H2(g)": 0.59, "Al(N(CH3)2)3(g)": -0.066, "HCN(g)": 0.0061}, "left_after_its_purge": {"N*": 16, "C2*": 3.7, "C*": 2.5, "Sc*": 0.54}, "change_in_solids": {"ScAl(s)": 0.13, "Sc2Al(s)": -0.064}}, {"dose": "H2", "gases_given_off_less_taken_up": {"H2(g)": -0.71, "C2H2(g)": 0.3, "HCN(g)": 0.18, "C2H4(g)": 0.14, "CH4(g)": 0.015}, "left_after_its_purge": {"N*": 15, "C*": 3.1, "C2*": 2.8, "Sc*": 0.54}, "change_in_solids": {}}]}, "simulated_window_up_to_400_°C": {"rev-vdW-DF2": "none", "r²SCAN+rVV10": "none", "optB88-vdW": "none", "RPBE": "none", "agreement": "No functional has one.", "rev-vdW-DF2, if every adsorbate crowds every other": "none"}}